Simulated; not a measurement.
{"formula": "KSbO3", "space_group": "Pn-3", "property": "relaxed structure and formation energy", "method": {"name": "r²SCAN", "program": "dft", "known_error": "On oxides and halides in our tests, it missed measured formation enthalpies by 0.07 eV per atom and volumes by 1% on average. Its competing phases and elements may have used any of our builds. Put on one zero, their energies agreed within 0.13 meV per atom in nine of ten, but about one magnetic run in fifty ended in another state."}, "notes": ["The values with spin–orbit coupling rest on a further run, with no atom moved. All the others leave it out.", "The hull is built from a list of measured and predicted phases of these elements, in the same method. Most of those were relaxed by a learned potential and then loosely by DFT, which in a few left the potential's cell as it was.", "A label such as K1 counts that element's sites, in the structure's order.", "The formation energy is relative to bcc K, rhombohedral Sb and O₂ molecules.", "The gap in r²SCAN is typically 20 to 30% too narrow, by our tests."], "structure": {"origin_choice": 2, "cell": {"a": 9.619}, "sites": [["K", "4b", 0, 0, 0], ["K", "8e", 0.4036, 0.4036, 0.4036], ["Sb", "12g", 0.0924, 0.75, 0.25], ["O", "12f", 0.6121, 0.25, 0.25], ["O", "24h", 0.0405, 0.0944, 0.7468]], "relaxed_in": "r²SCAN", "before_relaxation": {"source": "a measured one from the Crystallography Open Database", "space_group": "Pn-3", "origin_choice": 2, "cell": {"a": 9.6}, "sites": [["K", "4b", 0, 0, 0], ["K", "8e", 0.389, 0.389, 0.389], ["Sb", "12g", 0.09, 0.75, 0.25], ["O", "12f", 0.61, 0.25, 0.25], ["O", "24h", 0.03, 0.097, 0.75]]}}, "values": {"formation_energy_eV_per_atom": -1.786, "energy_above_hull_meV_per_atom": 0, "cohesive_energy_eV_per_atom": 4.17, "band_gap_eV": 2.81, "gap_is_direct": true, "least_direct_gap_eV": 2.81, "density_g_per_cm3": 4.68, "volume_Å3_per_atom": 14.83, "magnetic_order": "none", "formation_energy_with_spin_orbit_eV_per_atom": -1.778, "band_gap_with_spin_orbit_eV": 2.82, "least_direct_gap_with_spin_orbit_eV": 2.82, "dimensions_of_bonding": 3, "is_polar": false, "nearest_neighbours_Å": {"Sb–O": 1.97, "K–O": 2.63}, "neighbours": {"K1": "6 O at 2.63 Å", "K2": "6 O (3 at 2.68 and 3 at 2.90 Å) [3 more O at 3.35 Å]", "Sb": "6 O (2 at 1.97, 2 at 2.01 and 2 at 2.02 Å) [SbO₆ octahedron, angles 82 to 99°]", "O1": "2 Sb at 2.01 Å (98° apart) and 2 K at 2.90 Å", "O2": "2 Sb at 1.97 and 2.02 Å (131° apart) and 2 K at 2.63 and 2.68 Å"}, "shortest_distances_of_other_pairs_Å": {"Sb–Sb": 3.03, "K–K": 3.21, "K–Sb": 3.52}, "lowest_mixture_of_other_formulas": [{"formula": "K3Sb5O14", "space_group": "Pba2", "share_of_atoms": 0.733, "formation_energy_eV_per_atom": -1.687}, {"formula": "K3SbO4", "space_group": "P-1", "share_of_atoms": 0.267, "formation_energy_eV_per_atom": -1.741, "structure_is_by_analogy": true}], "energy_above_that_mixture_meV_per_atom": -85}, "measured": ["Measured at an unlisted temperature: a = 9.600 Å (Arkiv foer Kemi, Mineralogi och Geologi, A 14, 1, 1940; COD 1011292). Cells that old were often given in kX units, and so may be 0.2% too short. The relaxed volume is 0.6% larger. In the measured cell, the relaxed fractional coordinates put every atom within 0.25 Å of its measured place.", "Measured: volume 14.75 Å³/atom (diffraction)."], "notes_on_the_results": {"notes": ["DFT reaches this structure both by itself and after a learned potential has taken the relaxation's first steps. No distortion of lower symmetry was looked for, except any that an order of spins or orbitals brings, so the crystal may be unstable against one.", "Through its 6 O, Sb shares an edge with 1 Sb, and corners with 4 Sb (Sb–O–Sb 131°). That count leaves out K.", "Another structure of this formula, one from the Materials Project in space group R-3, lies 6 meV per atom above the crystal.", "The relaxed crystal is itself among the listed phases, one from the Materials Project, and the Materials Project or the COD lists a sample in its space group.", "No moments survive from a start with parallel spins.", "The band gap is direct, at Γ."]}, "run_times": {"relaxation_and_ground_state": ["The learned potential PET-MAD, first guess at the structure, which DFT may not use (60 atoms): 11 s on 4 vCPUs (AMD EPYC).", "r²SCAN single point, 3 runs (60 atoms): from 11 s (3×3×3 k-mesh, spin-polarised) to 21 s (54 k-points) on 16 vCPUs, summing to 46 s.", "r²SCAN single point (60 atoms, 2×2×2 k-mesh): 25 s on 4 vCPUs (Intel Xeon).", "r²SCAN relaxation, 2 runs (60 atoms): 17 s (2×2×2 k-mesh, 6 steps) and 22 s (3×3×3 k-mesh, 4 steps) on 16 vCPUs (Intel Xeon).", "r²SCAN single point with band energies, 2 runs (60 atoms, 3×3×3 k-mesh): 16 s (bands at 2 k-points) and 23 s (bands at 18 k-points) on 16 vCPUs (Intel Xeon).", "r²SCAN+SOC single point with band energies (60 atoms, 2×2×2 k-mesh, bands at 7 k-points): 64 s on 16 vCPUs (Intel Xeon).", "Together these used 53 vCPU-minutes."]}}